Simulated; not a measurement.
{"formula": "Dy2Rh3Sn5", "space_group": "Cmc2_1", "property": "relaxed structure and formation energy", "method": {"name": "r²SCAN", "program": "our DFT code", "known_error": "On compounds of trivalent lanthanides with 4f in the core in our tests, it missed measured volumes by 1.5% and five formation enthalpies by 0.1 eV per atom on average. Its competing phases and elements may have used any of our builds. Put on one zero, their energies agreed within 0.13 meV per atom in nine of ten, but about one magnetic run in fifty ended in another state."}, "notes": ["A learned potential took the relaxation's first steps, and DFT finished it. No distortion of lower symmetry was looked for, except any that an order of spins or orbitals brings, so the crystal may be unstable against one.", "The values with spin–orbit coupling rest on a further run, with no atom moved. All the others leave it out. The coupling's change in the states at the Fermi level is from a coarse mesh of k-points, which in our tests left it up to 0.06 per eV per atom off.", "The hull is built from a list of measured and predicted phases of these elements, in the same method. Most of those were relaxed by a learned potential and then loosely by DFT, which in a few left the potential's cell as it was.", "The states at the Fermi level are averaged over about 0.1 eV.", "A label such as Dy1 counts that element's sites, in the structure's order.", "Dy is calculated as trivalent, with its 4f electrons held in the core, so their moment and levels are left out. Its PAW file is pslibrary's, regenerated with an added f projector that was set by agreement with VASP.", "Holding 4f in the core leaves false steps in formation energy from one lanthanide to the next. The energy above the hull mostly cancels these steps. r²SCAN puts grey tin, the reference for Sn, about 0.1 eV per atom too far below white tin, the metal (against the real difference in Mehl et al., arXiv:2010.07168). So a metal's formation energy can be about 0.1 eV too high for each Sn atom, as our fit to measured intermetallics also finds, with a wide scatter. That changes its energy above the hull only where elemental Sn is a competing phase. A frozen 4f shell overstates the lanthanides' contraction.", "Its values with spin–orbit coupling are our DFT code's without it, plus the changes that VASP finds in r²SCAN, since our DFT code can't add it with our PAW files that hold 4f electrons in the core."], "structure": {"cell": {"a": 4.401, "b": 26.358, "c": 7.211}, "sites": [["Dy", "4a", 0, 0.0247, 0], ["Dy", "4a", 0, 0.3285, 0.0227], ["Rh", "4a", 0, 0.1064, 0.7461], ["Rh", "4a", 0, 0.2775, 0.5302], ["Rh", "4a", 0, 0.4496, 0.7775], ["Sn", "4a", 0, 0.0962, 0.3755], ["Sn", "4a", 0, 0.2053, 0.8152], ["Sn", "4a", 0, 0.21, 0.2434], ["Sn", "4a", 0, 0.38, 0.4934], ["Sn", "4a", 0, 0.4527, 0.1614]], "relaxed_in": "r²SCAN", "before_relaxation": {"source": "a calculated one from the Materials Project", "space_group": "Cmc2_1", "cell": {"a": 4.398, "b": 26.55, "c": 7.335}, "sites": [["Dy", "4a", 0, 0.0241, 0], ["Dy", "4a", 0, 0.3271, 0.0186], ["Rh", "4a", 0, 0.1059, 0.7457], ["Rh", "4a", 0, 0.2765, 0.5283], ["Rh", "4a", 0, 0.4498, 0.7822], ["Sn", "4a", 0, 0.0963, 0.3778], ["Sn", "4a", 0, 0.2046, 0.8134], ["Sn", "4a", 0, 0.2094, 0.2406], ["Sn", "4a", 0, 0.3805, 0.4939], ["Sn", "4a", 0, 0.4523, 0.1606]]}}, "values": {"formation_energy_eV_per_atom": -0.76, "energy_above_hull_meV_per_atom": 0, "band_gap_eV": 0.0, "states_at_fermi_level_per_eV_per_atom": 0.39, "unenhanced_sommerfeld_coefficient_mJ_per_K2_per_mol_of_atoms": 0.93, "density_g_per_cm3": 9.74, "volume_Å3_per_atom": 20.91, "magnetic_order_without_4f_moments": "none", "formation_energy_with_spin_orbit_eV_per_atom": -0.755, "band_gap_with_spin_orbit_eV": 0.0, "states_at_fermi_level_with_spin_orbit_per_eV_per_atom": 0.4, "dimensions_of_bonding": 3, "is_polar": true, "nearest_neighbours_Å": {"Rh–Sn": 2.61, "Dy–Rh": 2.83, "Dy–Sn": 3.13}, "neighbours": {"Dy1": "5 Rh (1 at 2.83, 2 at 3.05 and 2 at 3.37 Å) and 8 Sn at 3.13 to 3.34 Å", "Dy2": "10 Sn at 3.15 to 3.66 Å and 5 Rh (2 at 3.22, 2 at 3.56 and 1 at 3.65 Å) [1 more Sn at 4.05 Å]", "Rh1": "6 Sn at 2.66 to 2.86 Å and 3 Dy (1 at 2.83 and 2 at 3.22 Å)", "Rh2": "7 Sn at 2.70 to 2.80 Å and 2 Dy at 3.56 Å", "Rh3": "5 Sn at 2.61 to 2.77 Å and 4 Dy (2 at 3.05 and 2 at 3.37 Å)", "Sn1": "3 Rh (2 at 2.61 and 1 at 2.69 Å), 3 Sn (1 at 3.15 and 2 at 3.28 Å) and 4 Dy (2 at 3.15, 1 at 3.30 and 1 at 3.31 Å)", "Sn2": "4 Rh (1 at 2.66, 2 at 2.73 and 1 at 2.80 Å), 5 Sn (1 at 3.09, 2 at 3.18 and 2 at 3.40 Å) and 3 Dy (2 at 3.18 and 1 at 3.57 Å)", "Sn3": "3 Rh (2 at 2.70 and 1 at 2.73 Å), 4 Sn (1 at 3.09, 1 at 3.15 and 2 at 3.18 Å) and 3 Dy (2 at 3.15 and 1 at 3.50 Å)", "Sn4": "4 Rh (1 at 2.71, 1 at 2.75 and 2 at 2.86 Å), 3 Sn (1 at 3.07 and 2 at 3.40 Å) and 3 Dy (2 at 3.34 and 1 at 3.66 Å) [2 more Sn at 3.58 Å]", "Sn5": "4 Rh (1 at 2.71, 2 at 2.76 and 1 at 2.77 Å), 3 Sn (1 at 3.07 and 2 at 3.28 Å) and 5 Dy (2 at 3.13, 2 at 3.34 and 1 at 3.42 Å)"}, "shortest_distances_of_other_pairs_Å": {"Dy–Dy": 3.83}, "lowest_mixture_of_other_formulas": [{"formula": "Dy5Rh8Sn15", "space_group": "Pm", "share_of_atoms": 0.817, "formation_energy_eV_per_atom": -0.699, "structure_is_by_analogy": true}, {"formula": "DyRhSn", "space_group": "P-62m", "share_of_atoms": 0.113, "formation_energy_eV_per_atom": -0.973, "structure_is_from": "the Materials Project"}, {"formula": "Dy4Rh7Sn6", "space_group": "Im-3m", "share_of_atoms": 0.071, "formation_energy_eV_per_atom": -0.876, "structure_is_by_analogy": true}], "energy_above_that_mixture_meV_per_atom": -17}, "notes_on_the_results": {"notes": ["The formation energy is relative to hcp Dy (taken without spin, though weak 5d moments would lower that metal by about 20 meV per atom in r²SCAN with 4f frozen), fcc Rh and grey Sn.", "Learned potentials relaxed some other structures of this formula and put them higher, and DFT didn't calculate them. The nearest are in space groups C2/c and Ibam, and are estimated to lie about 90 and 90 meV per atom higher.", "The relaxed crystal is itself among the listed phases, one from the Materials Project, and the Materials Project or the COD lists a sample in its space group.", "No lower state came from starting with parallel spins."]}, "run_times": {"relaxation_and_ground_state": ["The learned potential PET-OMat, first guess at the structure, which DFT may not use (20 atoms): 9 s on 4 vCPUs (AMD EPYC).", "Our DFT code, r²SCAN single point, 4 runs (20 atoms): from 39 s (80 k-points, light settings) to 3.2 min (288 k-points) on 4 vCPUs (Intel Xeon), summing to 5.5 min.", "Our DFT code, r²SCAN single point (20 atoms, 80 k-points, spin-polarised, light settings): 46 s on 16 vCPUs (Intel Xeon).", "Our DFT code, r²SCAN relaxation (20 atoms, 135 k-points, 5 steps): 57 s on 16 vCPUs (Intel Xeon).", "Our DFT code, r²SCAN relaxation (20 atoms, 288 k-points, 4 steps): 6 s on one H100 GPU.", "Our DFT code, r²SCAN single point with band energies (20 atoms, 120 k-points, bands at 123 k-points): 4 s on one H100 GPU."]}}